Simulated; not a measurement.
{"title": "an adsorbed WO₂ taking Cl from the terrace, and leaving as WO₂Cl, on W(110) with 1 Cl on the cell's terrace", "sort": "a metal adatom's uptake of a ligand, and its desorption", "process": "chemical etching, by neutral molecules or atoms in a vacuum, with no ions, light or solvent", "equation": "*WO₂ + *Cl → WO₂Cl(g)", "notation": "A star marks an atom or group that is bound to the metal, and (g) one molecule in the gas. The adatom is written with every ligand that touches it, whether or not that also touches the terrace.", "surface": "W(110), with one W adatom as *WO₂, and 1 further Cl on the terrace in each cell (0.9 per nm²). A learned potential relaxed 240 arrangements, and DFT 3 of the lowest that have just those ligands on the adatom, a further Cl near it and a whole terrace. The lowest that kept those ligands and the terrace in DFT is used, and another form may be lower.", "series": [{"series": "A metal's adatom takes a ligand from the terrace and desorbs (the element that it takes: Cl; the atoms of that element that it already has: 0; its other ligands, which are O atoms: 2; the atoms of that element on the cell's terrace: 1)", "what_changes": "the metal and its face", "here": "W on W(110)"}, {"series": "A metal's adatom takes a ligand from the terrace and desorbs (the metal and its face: W on W(110); the atoms of that element that it already has: 0; its other ligands, which are O atoms: 2; the atoms of that element on the cell's terrace: 1)", "what_changes": "the element that it takes", "here": "Cl"}, {"series": "A metal's adatom takes a ligand from the terrace and desorbs (the metal and its face: W on W(110); the element that it takes: Cl; its other ligands, which are O atoms: 2; the atoms of that element on the cell's terrace: 1)", "what_changes": "the atoms of that element that it already has", "here": 0}, {"series": "A metal's adatom takes a ligand from the terrace and desorbs (the metal and its face: W on W(110); the element that it takes: Cl; the atoms of that element that it already has: 0; the atoms of that element on the cell's terrace: 1)", "what_changes": "its other ligands, which are O atoms", "here": 2}, {"series": "A metal's adatom takes a ligand from the terrace and desorbs (the metal and its face: W on W(110); the element that it takes: Cl; the atoms of that element that it already has: 0; its other ligands, which are O atoms: 2)", "what_changes": "the atoms of that element on the cell's terrace", "here": 1}], "method": {"slab": "The slab was cut from the bulk crystal, with 4 atomic layers. The lowest 2 are held at the bulk's places. For this record DFT relaxed all but the 32 held atoms of the slab's 68 (W₆₅O₂Cl), in a periodic cell of 10.95 by 10.95 Å at 109° (1.13 nm²) that is 22.5 Å high.", "dft": "Plane-wave PAW DFT, with a cutoff of 540 eV (around which the plane waves fade out), a 3×3 mesh of k-points centred on Γ, Gaussian smearing of 0.2 eV and a dipole correction. Each gas is one molecule in a box, at the same cutoff. Structures were converged on r²SCAN+rVV10's own forces, to 0.03 eV/Å unless a doubt says otherwise, by our optimiser, in which a learned potential only chooses the next point. Each energy is then a single point with a search for lower electronic states, magnetic ones included. The values in rev-vdW-DF2 and RPBE are such single points on r²SCAN+rVV10's structures, and not those methods' own minima or saddles. RPBE has no dispersion term, so can put a state that dispersion binds, as it does a large adsorbed molecule, far too high.", "search": "Paths were searched with the potential PET-MAD (PET-MAD-S 1.6, learned from r²SCAN without spin), with D3(BJ) added. From 2 choices of reacting atoms it relaxed 112 poses with the bonds half made, tried to climb from 16 of them to saddles, and drove the bonds from 10 other starts, and found 10 paths, repeats included. The choices were of these sorts: with Cl pulled along the terrace; with Cl pulled off the terrace. 7 of the lowest paths were then tried in DFT. The record gives the lowest, preferring those without side reactions. Each saddle has a negative curvature in DFT, and was followed down on both sides. A lower path, or another reaction altogether, may exist. Beside those counts, a second search from 40 new starts, with another learned potential, offered DFT two further paths. A further search with the first potential set a terrace's Cl down all around the group, and pulled it in from 4 places where it came to rest. That gave no path, or none that looked clearly better, for DFT to follow. The path leaves out a move of over 1 Å on the terrace. So a learned potential tried 254 hops, turns and uptakes, in search of a whole route, with any minima that the terrace's symmetry or an exchange of like atoms relates taken as one. DFT sized 1 route, by a few steps of relaxation at new minima, and across the proposed modes of new saddles.", "zero_point_terms": "They are harmonic, from the vibrations of 9 atoms at and around the reacting bonds, with all the others held.", "warnings": "The optimiser's points go through the program's interface for dynamics, which can warn of a trajectory's energy whenever the search jumps to an unrelated structure. A real change of electronic state at a given structure shows against its single point, and is then listed as a doubt."}, "known_errors": ["This sort of step hasn't been checked against measurements. In a related check of 14 measured bonds of H, O, Cl and I atoms to metals, r²SCAN+rVV10 overbound by a mean 12% (28% in the four with a halogen), where RPBE erred by 5%.", "In 25 such steps whose site and path were searched again, from other seeds and harder, the barrier moved by a mean 0.09 eV (16%). It fell by 0.1 to 0.2 eV in four, and rose by 0.1 to 0.5 eV in six. ", "Energies are electronic ones, extrapolated to no smearing, with no zero-point, thermal or entropy terms and no spin–orbit coupling. They hold for this slab and coverage, and the slab's size wasn't varied for this case.", "The adatom stands for one that a step edge, an ion or earlier etching has supplied, and the cost of making it isn't included. Real metals often etch through a thicker reacted layer, or as dimers and trimers, which weren't calculated."], "doubts": ["The leaving molecule has an open shell, for which semilocal DFT without spin–orbit coupling is less sure. That bears only on the energies to the gas."], "reacting_bonds": {"mechanism_searched": "The adatom binds one more Cl, which may also stay bound to the terrace. The path ends at the adsorbed WO₂Cl, if that has a minimum, and the desorption is then given only as an energy.", "bonds_to_form": ["W65–Cl68"], "bonds_free_to_break_or_stay": ["W54–Cl68", "W58–Cl68", "W53–Cl68"]}, "outcome": "One saddle was found on the path. The step's largest rise is from the surface before the step to the products apart. The barrier counts from before a move of 3.2 Å to the path's start, whose own saddle wasn't located. At the path's end the new ligand is on 1 terrace atom.", "values": [{"quantity": "barrier", "definition": "The energy of the saddle less that of the surface before the step. The path itself starts 0.54 eV above the latter, and no saddle between those two was converged.", "eV": {"r²SCAN+rVV10": 0.96, "rev-vdW-DF2": 0.94, "RPBE": 1.06}, "agreement": "The slab's 2 methods with dispersion span 0.02 eV, or 2% of r²SCAN+rVV10's value.", "zero_point_term_to_add_eV": {"r²SCAN+rVV10": -0.02}}, {"quantity": "reverse barrier", "definition": "The energy of the saddle less that of the path's end.", "eV": {"r²SCAN+rVV10": 0.27, "rev-vdW-DF2": 0.25, "RPBE": 0.31}, "agreement": "The slab's 2 methods with dispersion span 0.02 eV, or 7% of r²SCAN+rVV10's value.", "zero_point_term_to_add_eV": {"r²SCAN+rVV10": -0.01}}, {"quantity": "largest rise", "definition": "Each method's own largest rise from one state to a later one, between the reactants and the products, among the states that it calculated. In r²SCAN+rVV10 it's from the surface before the step to the products apart.", "eV": {"r²SCAN+rVV10": 6.26, "rev-vdW-DF2": 5.83, "RPBE": 4.28}, "agreement": "The slab's 2 methods with dispersion span 0.43 eV, or 7% of r²SCAN+rVV10's value.", "zero_point_term_to_add_eV": {"r²SCAN+rVV10": -0.04}}, {"quantity": "reaction energy", "definition": "The energy of the products apart less that of the surface before the step. It's negative where the step releases energy. The surface after was relaxed from this path's end, and may not be in its lowest form.", "eV": {"r²SCAN+rVV10": 6.26, "rev-vdW-DF2": 5.83, "RPBE": 4.28}, "agreement": "The slab's 2 methods with dispersion agree on the sign, and span 0.43 eV, or 7% of r²SCAN+rVV10's value. RPBE, without dispersion, has the same sign as r²SCAN+rVV10.", "zero_point_term_to_add_eV": {"r²SCAN+rVV10": -0.04}}, {"quantity": "reaction energy before anything leaves", "definition": "The energy of the path's end less that of the surface before the step. The path's end may not be the adsorbed product's lowest form.", "eV": {"r²SCAN+rVV10": 0.69, "rev-vdW-DF2": 0.69, "RPBE": 0.75}, "agreement": "The slab's 2 methods with dispersion agree on the sign, and span 0.00 eV, or 0% of r²SCAN+rVV10's value. RPBE, without dispersion, has the same sign as r²SCAN+rVV10.", "zero_point_term_to_add_eV": {"r²SCAN+rVV10": -0.01}}, {"quantity": "desorption energy of what leaves", "definition": "The energy of the products apart less that of the path's end. It includes the surface's relaxation afterwards, and no barrier to it was searched for. The path's end may not be the adsorbed product's lowest form.", "eV": {"r²SCAN+rVV10": 5.57, "rev-vdW-DF2": 5.15, "RPBE": 3.53}, "agreement": "The slab's 2 methods with dispersion agree on the sign, and span 0.42 eV, or 8% of r²SCAN+rVV10's value. RPBE, without dispersion, has the same sign as r²SCAN+rVV10.", "zero_point_term_to_add_eV": {"r²SCAN+rVV10": -0.03}}, {"quantity": "reaction energy to the lowest adsorbed product found", "definition": "The energy of the lowest adsorbed product found, less that of the surface before the step. It came from a later check, which compared the minima that DFT had already met with any new ones that a learned potential proposed and DFT relaxed. No path to it is given. In it the adatom is on 4 terrace atoms, and has O at 1.82 Å (on 1 terrace atom), O at 2.19 Å (on 3 terrace atoms) and Cl at 2.30 Å (clear of the terrace).", "eV": {"r²SCAN+rVV10": 0.51, "rev-vdW-DF2": 0.54, "RPBE": 0.39}, "agreement": "The slab's 2 methods with dispersion agree on the sign, and span 0.03 eV, or 6% of r²SCAN+rVV10's value. RPBE, without dispersion, has the same sign as r²SCAN+rVV10."}, {"quantity": "desorption energy from the lowest adsorbed product found", "definition": "The energy of the products apart less that of this adsorbed product. No barrier to it was searched for.", "eV": {"r²SCAN+rVV10": 5.75, "rev-vdW-DF2": 5.29, "RPBE": 3.88}, "agreement": "The slab's 2 methods with dispersion agree on the sign, and span 0.46 eV, or 8% of r²SCAN+rVV10's value. RPBE, without dispersion, has the same sign as r²SCAN+rVV10."}], "rate_constants": {"about": "log₁₀ of rates in s⁻¹ over one saddle at one site, by harmonic transition-state theory. Each takes its method's energies, and r²SCAN+rVV10's quantum vibrations of the atoms that the zero-point terms cover, with those under 50 cm⁻¹ raised to that. The spread is that of the methods with dispersion. It isn't the whole error, since tunnelling, other paths, anharmonic motion and the other atoms' entropy are left out. None is given where a barrier is too low for the theory, or from a molecule that the method binds by under 3kT. They haven't been checked against measurements, and aren't rates of growth or etching.", "tables": [{"of": "From the surface before the step over the saddle. The products lie above this saddle, so the whole step can be far slower.", "rates": [{"celsius": 25, "log10_per_second": {"r²SCAN+rVV10": -3.3, "rev-vdW-DF2": -3.0, "RPBE": -4.9}, "spread_in_decades": 0.3}, {"celsius": 250, "log10_per_second": {"r²SCAN+rVV10": 3.7, "rev-vdW-DF2": 3.8, "RPBE": 2.7}, "spread_in_decades": 0.1}, {"celsius": 600, "log10_per_second": {"r²SCAN+rVV10": 7.4, "rev-vdW-DF2": 7.5, "RPBE": 6.8}, "spread_in_decades": 0.1}]}, {"of": "Backwards from the path's end over the saddle.", "rates": [{"celsius": 25, "log10_per_second": {"r²SCAN+rVV10": 8.1, "rev-vdW-DF2": 8.4, "RPBE": 7.4}, "spread_in_decades": 0.3}, {"celsius": 250, "log10_per_second": {"r²SCAN+rVV10": 10.1, "rev-vdW-DF2": 10.2, "RPBE": 9.7}, "spread_in_decades": 0.1}, {"celsius": 600, "log10_per_second": {"r²SCAN+rVV10": 11.1, "rev-vdW-DF2": 11.2, "RPBE": 10.9}, "spread_in_decades": 0.1}]}]}, "states": {"about": "All of these are r²SCAN+rVV10's, unless a key names another method. An atom's number is its place in the cell, and a bonded neighbour is any atom within about 1.3 times the sum of the covalent radii, which at a saddle can be a mere contact. Energies count from the surface before the step, with any arriving gas far away. An imaginary wavenumber is from DFT's curvature along a direction that the optimiser's model gave, so its size is a lower limit. Atoms' moments are Hirshfeld's. Where a molecule has no bound empty level, its LUMO is a state of its box. A d band's centre is taken from 10 eV below the Fermi level to 5 eV above. The dipole is the whole cell's, and is positive where its positive end is on top.", "in_order": [{"state": "the surface before the step", "is": "a minimum", "energy_eV": 0.0, "lengths_Å": {"W65–Cl68": 4.86, "W54–Cl68": 2.48, "W58–Cl68": 2.58, "W53–Cl68": 2.57}, "bonded_neighbours_Å": {"W53": "Cl68 2.57, 10 W at 2.69 to 3.17", "W54": "Cl68 2.48, 10 W at 2.67 to 3.22", "W58": "Cl68 2.58, 10 W at 2.69 to 3.17", "W65": "O67 1.91, O66 1.91, W50 2.54, W61 2.55, W49 2.79, W62 2.80", "Cl68": "W54 2.48, W53 2.57, W58 2.58"}, "bader_charges_e": {"W53": 0.1, "W54": 0.13, "W58": 0.09, "W65": 0.92, "Cl68": -0.62}, "work_function_eV": 4.78, "d_band_centres_from_the_fermi_level_eV": {"W53": -0.32, "W54": -0.31, "W58": -0.31, "W65": -0.31}, "dipole_e_Å": 0.18}, {"state": "the path's start", "is": "a minimum", "energy_eV": 0.54, "lengths_Å": {"W65–Cl68": 4.1, "W54–Cl68": 4.11, "W58–Cl68": 5.16, "W53–Cl68": 2.56}, "other_bonds_since_the_reactants": "W49–Cl68, W52–Cl68, W61–O66 and W64–O66 formed"}, {"state": "the saddle", "is": "a saddle", "energy_eV": 0.96, "lengths_Å": {"W65–Cl68": 3.01, "W54–Cl68": 3.46, "W58–Cl68": 4.9, "W53–Cl68": 2.92}, "angles_deg": {"W54–Cl68–W65": 85, "W58–Cl68–W65": 118, "W53–Cl68–W65": 118}, "imaginary_wavenumber_per_cm": 123, "bonded_neighbours_Å": {"W53": "10 W at 2.67 to 3.20, Cl68 2.92", "W54": "10 W at 2.64 to 3.18", "W58": "10 W at 2.66 to 3.20", "W65": "O67 1.82, O66 2.14, W61 2.53, W50 2.56, W62 2.85, W49 2.92", "Cl68": "W49 2.51, W53 2.92"}, "bader_charges_e": {"W53": 0.05, "W54": -0.02, "W58": -0.06, "W65": 0.91, "Cl68": -0.63}, "work_function_eV": 4.75, "dipole_e_Å": 0.2, "other_bonds_since_the_reactants": "W49–Cl68, W61–O66 and W64–O66 formed"}, {"state": "the path's end", "is": "a minimum", "energy_eV": 0.69, "lengths_Å": {"W65–Cl68": 2.44, "W54–Cl68": 3.81, "W58–Cl68": 5.51, "W53–Cl68": 3.76}, "bonded_neighbours_Å": {"W53": "10 W at 2.67 to 3.17", "W54": "10 W at 2.66 to 3.18", "W58": "10 W at 2.67 to 3.19", "W65": "O67 1.83, O66 2.25, Cl68 2.44, W61 2.54, W50 2.58, W62 2.83, W49 2.94", "Cl68": "W65 2.44, W49 2.71"}, "bader_charges_e": {"W53": -0.04, "W54": -0.03, "W58": -0.07, "W65": 1.03, "Cl68": -0.61}, "work_function_eV": 4.88, "dipole_e_Å": 0.12, "other_bonds_since_the_reactants": "W49–Cl68, W61–O66 and W64–O66 formed"}, {"state": "the surface after the step", "is": "a minimum", "bonded_neighbours_Å": {"W53": "10 W at 2.68 to 3.16", "W54": "10 W at 2.68 to 3.16", "W58": "10 W at 2.68 to 3.16"}, "bader_charges_e": {"W53": -0.06, "W54": -0.06, "W58": -0.06}, "work_function_eV": 4.99, "dipole_e_Å": 0.06}, {"state": "the leaving gas", "is": "a molecule of WO₂Cl", "lengths_Å": {"W65–Cl68": 2.26}, "bonded_neighbours_Å": {"W65": "O67 1.70, O66 1.70, Cl68 2.26", "Cl68": "W65 2.26"}, "bader_charges_e": {"W65": 2.27, "Cl68": -0.54}, "moments_muB": {"molecule": 1.0, "W65": 0.99}, "homo_lumo_gap_eV": {"r²SCAN+rVV10": 2.53}}]}, "structures": {"about": "Positions in Å of the reacting groups and the atoms that hold them, with the vacuum along +z. The minima and saddles are r²SCAN+rVV10's. The slab is periodic in its plane, so two bonded atoms may be printed a cell apart.", "the path's start": "W49 3.67 5.15 12.76; W50 2.76 7.70 12.70; W52 4.63 2.53 12.67; W53 6.39 5.16 12.66; W54 5.49 7.73 12.63; W58 -2.74 7.73 12.63; W61 0.81 5.16 12.59; W62 -0.04 7.80 12.86; W64 1.85 2.63 12.73; W65 1.63 6.38 14.58; O66 2.12 4.40 14.08; O67 0.25 7.54 14.87; Cl68 5.07 4.15 14.60", "the saddle": "W49 3.70 5.13 12.72; W50 2.77 7.75 12.64; W52 4.63 2.52 12.62; W53 6.38 5.15 12.69; W54 5.50 7.76 12.62; W58 -2.71 7.75 12.65; W61 0.82 5.17 12.60; W62 0.00 7.77 12.90; W64 1.85 2.62 12.72; W65 1.82 6.38 14.58; O66 2.14 4.33 14.01; O67 0.41 7.49 14.88; Cl68 4.64 5.42 15.02", "the path's end": "W49 3.72 5.16 12.79; W50 2.75 7.75 12.64; W52 4.64 2.54 12.63; W53 6.39 5.16 12.64; W54 5.49 7.74 12.63; W58 -2.73 7.75 12.65; W61 0.81 5.17 12.59; W62 -0.02 7.78 12.90; W64 1.85 2.62 12.72; W65 1.76 6.39 14.60; O66 2.09 4.26 13.96; O67 0.35 7.53 14.88; Cl68 3.94 5.70 15.44"}, "run_times": ["search for an adatom's site with the learned potential PET-MAD and D3(BJ), 2 runs (68 atoms): 430 to 629 s each on 16 vCPUs (AMD EPYC).", "r²SCAN+rVV10 relaxation, with the learned potential PET-MAD choosing the steps, 9 runs (64 to 68 atoms): 170 to 867 s each on 16 vCPUs (AMD EPYC, AMD EPYC 9755, Intel Xeon).", "r²SCAN+rVV10 single point, with a search for lower electronic states, 12 runs (64 to 68 atoms): 447 to 974 s each on 16 vCPUs (AMD EPYC, AMD EPYC 9755).", "r²SCAN+rVV10 relaxations of a molecule in the DFT code, from several shapes and spins (4 atoms): 371 s on 8 vCPUs (AMD EPYC).", "search for the step's paths with the learned potential PET-MAD and D3(BJ) (68 atoms): 1,265 s on 16 vCPUs (AMD EPYC).", "starts for a second search with the learned potential PET-MAD and D3(BJ) (68 atoms): 325 s on 8 vCPUs (AMD EPYC).", "searches for saddles and their ends with a learned potential, and not DFT, 6 runs (68 atoms): 88 to 162 s each on one shared H100.", "single points on a second search's paths with the learned potential PET-MAD and D3(BJ) (68 atoms): 65 s on 4 vCPUs (Intel Xeon).", "r²SCAN+rVV10 search for saddles and their ends in the DFT code, with the learned potential PET-MAD choosing the steps (68 atoms): 4,157 s on 16 vCPUs (Intel Xeon).", "r²SCAN+rVV10 relaxation of a molecule in the DFT code, with the learned potential PET-MAD choosing the steps, 2 runs (4 atoms): 61 to 62 s each on 8 vCPUs (Intel Xeon).", "r²SCAN+rVV10 single point of a molecule in the DFT code, with a search for lower electronic states, 2 runs (4 atoms): 47 to 49 s each on 8 vCPUs (Intel Xeon).", "rev-vdW-DF2 single point of a molecule in the DFT code, with a search for lower electronic states (4 atoms): 39 s on 8 vCPUs (AMD EPYC).", "RPBE single point of a molecule in the DFT code, with a search for lower electronic states (4 atoms): 21 s on 8 vCPUs (Intel Xeon).", "rev-vdW-DF2 single point, with a search for lower electronic states, 2 runs (68 atoms): 256 to 569 s each on 16 vCPUs (AMD EPYC, AMD EPYC 9755).", "RPBE single point, with a search for lower electronic states, 2 runs (68 atoms): 480 to 959 s each on 16 vCPUs (AMD EPYC 9755, Intel Xeon).", "rev-vdW-DF2 single points on 3 structures in the DFT code, with a search for lower electronic states (68 atoms): 1,121 s on 16 vCPUs (AMD EPYC).", "RPBE single points on 3 structures in the DFT code, with a search for lower electronic states (68 atoms): 1,149 s on 16 vCPUs (AMD EPYC).", "r²SCAN+rVV10 force constants by finite differences in the DFT code, 4 runs (64 to 68 atoms): 1,056 to 2,441 s each on 16 vCPUs (AMD EPYC).", "r²SCAN+rVV10 force constants by finite differences in the DFT code (4 atoms): 189 s on 8 vCPUs (AMD EPYC).", "search for paths from an adatom's other sides with the learned potential PET-MAD and D3(BJ) (68 atoms): 1,186 s on 16 vCPUs (AMD EPYC).", "relaxations with a learned potential, and not DFT (68 atoms): 1 s on one shared H100.", "r²SCAN+rVV10 rough relaxation of a proposed saddle across its mode in the DFT code, with the learned potential PET-MAD choosing the steps, 4 runs (68 atoms): 126 to 147 s each on 16 vCPUs (Intel Xeon).", "r²SCAN+rVV10 rough relaxation of a proposed minimum in the DFT code, with the learned potential PET-MAD choosing the steps, 3 runs (68 atoms): 133 to 221 s each on 16 vCPUs (AMD EPYC 9755)."]}